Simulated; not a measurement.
{"formula": "ZnNiO2", "space_group": "R-3m", "property": "altermagnetism and spin splitting", "method": {"name": "r²SCAN+U (U = 2.4 eV on Ni)", "program": "dft", "known_error": "Its classing of a given order agreed with a second analysis for all 137 antiferromagnets in our tests, so it is as sure as the calculated order and structure."}, "notes": ["These values belong to the calculated collinear order, which may well not be the real one, and another order would have others.", "The remaining notes are on the crystal's structure and ground state.", "In our tests on oxides of divalent Mn or Ni, the gap in r²SCAN with a U was mostly too narrow, by up to 1.8 eV.", "r²SCAN+U can choose the wrong magnetic order, or give one to a crystal that really has none."], "structure": {"cell": {"a": 2.991, "c": 14.633}, "sites": [["Zn", "3a", 0, 0, 0], ["Ni", "3b", 0, 0, 0.5], ["O", "6c", 0, 0, 0.2488]], "relaxed_in": "r²SCAN+U (U = 2.4 eV on Ni)", "starting_structure": "a calculated one from the Alexandria database"}, "values": {"is_altermagnet": false, "largest_spin_moment_within_a_sphere_μB": 1.69}, "ground_state": {"method": "r²SCAN+U", "program": "dft", "energy_above_hull_meV_per_atom": 61, "magnetic_order": "antiferromagnetic"}, "notes_on_the_results": {"notes": ["In the calculated order, spins are parallel out to 2.99 Å, and opposed in half of the Ni–Ni pairs at 5.18 Å and in half at 5.98 Å. The real crystal's pattern can be another.", "It isn't an altermagnet, since a translation takes one spin's atoms to the other's, which makes the two spins' bands the same at every k-point. None of the orders that were searched is one."]}}